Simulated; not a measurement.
{"formula": "AgSnSeS", "space_group": "P4mm", "property": "optical response and colour of a metal", "method": {"name": "r²SCAN+rVV10", "program": "dft", "known_error": "In our tests on 21 metals, its reflectance near 633 nm missed the measured one by 4 percentage points in the median, but by 19 to 28 in copper, TiN and AuAl₂, and in an earlier test by 38 in VN."}, "notes": ["The spectrum is that of independent particles, without local fields or spin–orbit coupling. The free electrons' damping isn't calculated, but taken as 0.1 eV. The transitions between bands are smeared by 0.1 eV, and their lifetimes, which would smooth peaks and dips, are left out.", "A reflectance is a flat surface's at normal incidence, and the colour is that of its mirror reflection in daylight. They and ε are means over polarisations. The film is free-standing and has that mean ε, and the sunlight is AM1.5G. The sphere is far smaller than the wavelength, and a value for a range is a mean over photon energy. The dip is the lowest clear local minimum from 390 to 750 nm, and its place is only rough.", "r²SCAN+rVV10 puts the filled d bands of Ag too high, so any transitions from them begin too low, in a true metal by some tenths of an eV.", "The lowest plasmon is taken as the first energy at which ε₁ rises through zero with an ε₂ under 2, or under 5 if that zero is sharp. The strongest peak of energy loss can lie far higher."], "structure": {"cell": {"a": 3.848, "c": 6.179}, "sites": [["Ag", "1a", 0, 0, 0], ["Sn", "1b", 0.5, 0.5, 0.4431], ["Se", "1a", 0, 0, 0.5508], ["S", "1b", 0.5, 0.5, 0.0479]], "relaxed_in": "r²SCAN+rVV10", "starting_structure": "a calculated one from the Alexandria database"}, "values": {"unscreened_plasma_energy_of_free_electrons_eV": 4.96, "least_unscreened_plasma_energy_over_polarisations_eV": 1.04, "polarisation_of_plasmon_and_onset": "across c", "lowest_plasmon_eV": 1.97, "interband_onset_eV": 0.49, "width_of_clear_window_above_plasmon_eV": 0.0, "reflectance_percent": {"450 nm": 31, "550 nm": 20, "633 nm": 24, "650 nm": 30}, "permittivity_at_633_nm": {"ε1": 3.1, "ε2": 2.4}, "dip_in_reflectance": {"wavelength_nm": 600, "reflectance_percent": 17}, "interband_ε2": {"0.5 eV": 1.6, "0.75 eV": 7.6, "1 eV": 9.1, "1.25 eV": 2.5, "1.5 eV": 1.8, "2 eV": 2.1, "3 eV": 9.1, "5 eV": 8.2}, "colour_CIELAB": {"L*": 52, "a*": 10, "b*": -17, "C*": 20}, "sunlight_absorbed_by_an_opaque_piece_percent": 53, "daylight_through_a_10_nm_film_percent": 72, "width_of_hyperbolic_range_eV": 1.49, "absorption_of_a_small_sphere_in_water_um2_per_um3": {"400 to 700 nm": 13, "700 to 1350 nm": 12}, "mean_interband_ε2_from_800_to_2500_nm": 5.1}, "ground_state": {"method": "r²SCAN+rVV10", "program": "dft", "energy_above_hull_meV_per_atom": 102, "magnetic_order": "none"}, "notes_on_the_results": {"notes": ["The free electrons' plasma energy is 4.96 eV (6.0 across c and 1.0 along c). The plasmon is given for light polarised across c, where the crystal conducts best. With the transitions between bands, the lowest plasmon lies at 1.97 eV, where that polarisation's ε₁ rises through zero and ε₂, with the free electrons' part, is 2.1. With such a loss a zero counts only if its width is under a fifth of its energy, and this one's width is 0.31 eV. By axis, the lowest plasmons are: 1.97 eV across c and none under 8 eV (a zero at 0.28 eV is too damped) along c.", "Up to 8 eV, the mean ε₂ of the transitions between bands has local peaks of 11 at 0.9 eV, 11 at 3.2 eV and 11 at 4.2 eV. For light polarised across c, the ε₂ of the transitions between bands first reaches 1 at 0.49 eV. It is over 1 at the plasmon, so no clear window, in which it would stay under 1, opens there.", "At 633 nm, by axis, ε is −0.12 + 2.1i across c and 9.6 + 2.9i along c. Depending on the polarisation, it reflects 22% across c and 27% along c, a contrast of 6 points by the unrounded values.", "Between 0.5 and 5 eV, a small sphere of it in water absorbs with its most prominent peak at 1.75 eV, where its cross-section for each volume is 63 μm² per μm³ and ε is −3.4 + 2.0i for the polarisation that absorbs most. The sphere's plasmon needs ε₁ near −3.5 and a small ε₂.", "From 0.33 eV to 1.82 eV the crystal is hyperbolic: ε₁ is negative for one polarisation and positive for another, and in both larger in size than ε₂. The loss matters least at 1.32 eV, where ε is −15 + 3.8i across c and 8.2 + 2.1i along c. Its lower end is set by the positive ε₁, and just beyond it ε is 2.9 + 3.1i along c. Its upper end is set by the negative ε₁, and just beyond it ε is −2.0 + 2.0i across c.", "The remaining notes are on the crystal's structure and ground state.", "The crystal's relaxation began in space group Cm with 4 atoms in the primitive cell, and ended within 0.03 Å of the higher symmetry of space group P4mm."]}, "run_times": {"this_property": ["r²SCAN+rVV10 single point with independent-particle optics (4 atoms, 640 k-points, 27 empty bands, k·p interpolation between the k-points): 53 min on 4 vCPUs (Intel Xeon)."]}}